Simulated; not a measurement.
{"material": "amorphous Sc₀.₉Y₀.₁O₁.₅ on GaN", "family": "amorphous insulators on GaN and silicon carbide", "design": {"channel": "GaN", "host": "Sc", "guest": "Y", "share": 0.1, "nitrogen": 0}, "what": "one periodic stack of partly crystallised Sc₀.₉Y₀.₁O₁.₅ and GaN(0001), with two interfaces", "formula": "Ga120Sc40Y4H18N120O75", "method": "Quenched from the melt with the learned potential PET-MAD, and partly relaxed in r²SCAN with the channel's inner planes held. The barriers use this stack's line-up, HSE06 edges for the channel, and dielectric-dependent PBE0 edges for the vibrating glass. The channel is two mirrored halves, whose backs are capped with hydrogen and face each other across a gap.", "check_against_measurements": {"summary": "Barriers for holes were compared with 18 photoemission values from three groups, mostly of simple oxides on GaN. A change of insulator within one group's values was 0.63 eV off, against 1.03 eV for predicting no change, but among the metal oxides alone it was hardly better than predicting no change. Barriers for electrons failed the same check (1.6 eV off, no better than no change), and oxynitrides, the interface's own dipole and the other properties are unchecked.", "properties": {"barrier for holes": {"bar": "missed, with an error in a change of 0.63 eV, where 0.5 was allowed and predicting no change gives 1.03", "least_change_taken_as_resolved": "0.65 eV"}}, "failed": {"barrier for electrons": "an error in a change of 1.63 eV, against a bar of 0.50 and 1.60 for predicting no change"}}, "known_limit": "Against 12 measured cases on GaN and SiC, ten of this method's conduction edges were within about 0.8 eV, as often high as low. MgO's was about 3 eV too low, and that of an oxide of Al and Ti 1.5 eV too high. So a change in the barrier for electrons between insulators was no better than predicting none.", "caveats": ["By our own rule, a cell is partly crystallised if its cations' strongest Bragg peak is over half a perfect crystal's. Glassy ones have 0.15 to 0.4 of it, and some lie between.", "The hybrid's gaps of these glasses can miss those of real films by about 2 eV either way. Silica's is 9.9 eV against a measured 8.9 (Afanas'ev and Stesmans, 2000), and MgO's barriers on GaN are 2.3 eV for holes and 0.1 for electrons, against a measured 1.2 and 2.8 (Supardan and colleagues, 2019)."], "quench_ps": 13.8, "partly_crystallised": true, "strongest_bragg_peak_of_the_cations": 0.551, "barriers_ev": {"electrons": 1.429, "holes": 1.376}, "r2scan_gap_at_one_k_point_ev": 2.42, "largest_force_left_ev_angstrom": 0.062, "structure_from_learned_potential": {"lattice_angstrom": [[9.567, 5.524, 0.0], [-9.567, 5.524, 0.0], [0.0, 0.0, 47.109]], "sites_fractional": [["Ga", 0.0008, 0.4992, 0.5949], ["Ga", 0.1701, 0.8383, 0.5943], ["Ga", 0.0003, 0.9998, 0.5966], ["Ga", 0.167, 0.3353, 0.5959], ["Ga", 0.3319, 0.6667, 0.5971], ["Ga", 0.3331, 0.167, 0.5951], ["Ga", 0.5, 0.5015, 0.5948], ["Ga", 0.6706, 0.8348, 0.5965], ["Ga", 0.5016, 0.9995, 0.5966], ["Ga", 0.6672, 0.3334, 0.5945], ["Ga", 0.8338, 0.6686, 0.5947], ["Ga", 0.8334, 0.1668, 0.5958], ["N", 0.1671, 0.6683, 0.5822], ["N", 0.3365, 0.0029, 0.5816], ["N", 0.1661, 0.1671, 0.5826], ["N", 0.3327, 0.501, 0.5821], ["N", 0.5011, 0.8322, 0.5831], ["N", 0.4997, 0.3334, 0.5818], ["N", 0.6673, 0.6672, 0.5817], ["N", 0.8353, 0.0012, 0.5824], ["N", 0.6677, 0.1668, 0.5819], ["N", 0.8344, 0.5012, 0.5819], ["N", 0.0001, 0.8352, 0.5817], ["N", 0.0011, 0.3338, 0.5818], ["Ga", 0.1671, 0.6668, 0.5406], ["Ga", 0.3343, 0.0006, 0.5404], ["Ga", 0.1663, 0.1666, 0.5408], ["Ga", 0.333, 0.5003, 0.5407], ["Ga", 0.5001, 0.833, 0.5413], ["Ga", 0.4999, 0.3332, 0.5403], ["Ga", 0.6667, 0.6671, 0.5404], ["Ga", 0.8336, 0.0001, 0.5409], ["Ga", 0.6668, 0.1663, 0.5406], ["Ga", 0.8336, 0.5002, 0.5404], ["Ga", 1.0, 0.8339, 0.5404], ["Ga", 0.0001, 0.3331, 0.5405], ["N", 0.0, 0.5, 0.5269], ["N", 0.1667, 0.8333, 0.5269], ["N", 0.0, 0.0, 0.5269], ["N", 0.1667, 0.3333, 0.5269], ["N", 0.3333, 0.6667, 0.5269], ["N", 0.3333, 0.1667, 0.5269], ["N", 0.5, 0.5, 0.5269], ["N", 0.6667, 0.8333, 0.5269], ["N", 0.5, 0.0, 0.5269], ["N", 0.6667, 0.3333, 0.5269], ["N", 0.8333, 0.6667, 0.5269], ["N", 0.8333, 0.1667, 0.5269], ["Ga", 0.0, 0.5, 0.4853], ["Ga", 0.1667, 0.8333, 0.4853], ["Ga", 0.0, 0.0, 0.4853], ["Ga", 0.1667, 0.3333, 0.4853], ["Ga", 0.3333, 0.6667, 0.4853], ["Ga", 0.3333, 0.1667, 0.4853], ["Ga", 0.5, 0.5, 0.4853], ["Ga", 0.6667, 0.8333, 0.4853], ["Ga", 0.5, 0.0, 0.4853], ["Ga", 0.6667, 0.3333, 0.4853], ["Ga", 0.8333, 0.6667, 0.4853], ["Ga", 0.8333, 0.1667, 0.4853], ["N", 0.1667, 0.6667, 0.4717], ["N", 0.3333, 1.0, 0.4717], ["N", 0.1667, 0.1667, 0.4717], ["N", 0.3333, 0.5, 0.4717], ["N", 0.5, 0.8333, 0.4717], ["N", 0.5, 0.3333, 0.4717], ["N", 0.6667, 0.6667, 0.4717], ["N", 0.8333, 1.0, 0.4717], ["N", 0.6667, 0.1667, 0.4717], ["N", 0.8333, 0.5, 0.4717], ["N", 0.0, 0.8333, 0.4717], ["N", 1.0, 0.3333, 0.4717], ["Ga", 0.1667, 0.6667, 0.4302], ["Ga", 0.3333, 1.0, 0.4302], ["Ga", 0.1667, 0.1667, 0.4302], ["Ga", 0.3333, 0.5, 0.4302], ["Ga", 0.5, 0.8333, 0.4302], ["Ga", 0.5, 0.3333, 0.4302], ["Ga", 0.6667, 0.6667, 0.4302], ["Ga", 0.8333, 1.0, 0.4302], ["Ga", 0.6667, 0.1667, 0.4302], ["Ga", 0.8333, 0.5, 0.4302], ["Ga", 0.0, 0.8333, 0.4302], ["Ga", 1.0, 0.3333, 0.4302], ["N", 0.0, 0.5, 0.4166], ["N", 0.1667, 0.8333, 0.4166], ["N", 0.0, 0.0, 0.4166], ["N", 0.1667, 0.3333, 0.4166], ["N", 0.3333, 0.6667, 0.4166], ["N", 0.3333, 0.1667, 0.4166], ["N", 0.5, 0.5, 0.4166], ["N", 0.6667, 0.8333, 0.4166], ["N", 0.5, 0.0, 0.4166], ["N", 0.6667, 0.3333, 0.4166], ["N", 0.8333, 0.6667, 0.4166], ["N", 0.8333, 0.1667, 0.4166], ["Ga", 0.0, 0.5, 0.3751], ["Ga", 0.1667, 0.8333, 0.3751], ["Ga", 0.0, 0.0, 0.3751], ["Ga", 0.1667, 0.3333, 0.3751], ["Ga", 0.3333, 0.6667, 0.3751], ["Ga", 0.3333, 0.1667, 0.3751], ["Ga", 0.5, 0.5, 0.3751], ["Ga", 0.6667, 0.8333, 0.3751], ["Ga", 0.5, 0.0, 0.3751], ["Ga", 0.6667, 0.3333, 0.3751], ["Ga", 0.8333, 0.6667, 0.3751], ["Ga", 0.8333, 0.1667, 0.3751], ["N", 0.1667, 0.6667, 0.3615], ["N", 0.3333, 1.0, 0.3615], ["N", 0.1667, 0.1667, 0.3615], ["N", 0.3333, 0.5, 0.3615], ["N", 0.5, 0.8333, 0.3615], ["N", 0.5, 0.3333, 0.3615], ["N", 0.6667, 0.6667, 0.3615], ["N", 0.8333, 1.0, 0.3615], ["N", 0.6667, 0.1667, 0.3615], ["N", 0.8333, 0.5, 0.3615], ["N", 0.0, 0.8333, 0.3615], ["N", 1.0, 0.3333, 0.3615], ["H", 0.3333, 1.0, 0.3398], ["H", 0.1667, 0.1667, 0.3398], ["H", 0.3333, 0.5, 0.3398], ["H", 0.5, 0.8333, 0.3398], ["H", 0.6667, 0.6667, 0.3398], ["H", 0.6667, 0.1667, 0.3398], ["H", 0.8333, 0.5, 0.3398], ["H", 0.0, 0.8333, 0.3398], ["H", 1.0, 0.3333, 0.3398], ["Ga", 0.0017, 0.4974, 0.0011], ["Ga", 0.1711, 0.8362, 0.0008], ["Ga", 0.002, 0.001, 0.9999], ["Ga", 0.169, 0.3321, 0.9995], ["Ga", 0.335, 0.666, 0.9995], ["Ga", 0.3347, 0.1678, 1.0], ["Ga", 0.501, 0.503, 0.9993], ["Ga", 0.6691, 0.8355, 0.9996], ["Ga", 0.5023, 0.0016, 0.9996], ["Ga", 0.6681, 0.335, 0.0004], ["Ga", 0.8342, 0.6678, 0.0013], ["Ga", 0.834, 0.1675, 0.999], ["N", 0.1685, 0.6666, 0.0135], ["N", 0.3366, 0.0016, 0.0139], ["N", 0.1681, 0.166, 0.0136], ["N", 0.3353, 0.5011, 0.0136], ["N", 0.5013, 0.8342, 0.0129], ["N", 0.5011, 0.3362, 0.0132], ["N", 0.6683, 0.6693, 0.0138], ["N", 0.835, 0.0018, 0.0131], ["N", 0.6672, 0.1678, 0.0136], ["N", 0.8354, 0.5007, 0.0138], ["N", 0.0025, 0.8338, 0.0139], ["N", 0.0006, 0.3311, 0.0137], ["Ga", 0.1673, 0.6667, 0.055], ["Ga", 0.3341, 0.0005, 0.0551], ["Ga", 0.1669, 0.1667, 0.0549], ["Ga", 0.3337, 0.5001, 0.0548], ["Ga", 0.5002, 0.8334, 0.0547], ["Ga", 0.5, 0.3339, 0.0548], ["Ga", 0.6665, 0.667, 0.0551], ["Ga", 0.8336, 0.0004, 0.0547], ["Ga", 0.6669, 0.1667, 0.0549], ["Ga", 0.8336, 0.4999, 0.0553], ["Ga", 0.0005, 0.8337, 0.0552], ["Ga", 0.0, 0.3325, 0.0549], ["N", 0.0, 0.5, 0.0687], ["N", 0.1667, 0.8333, 0.0687], ["N", 0.0, 0.0, 0.0687], ["N", 0.1667, 0.3333, 0.0687], ["N", 0.3333, 0.6667, 0.0687], ["N", 0.3333, 0.1667, 0.0687], ["N", 0.5, 0.5, 0.0687], ["N", 0.6667, 0.8333, 0.0687], ["N", 0.5, 0.0, 0.0687], ["N", 0.6667, 0.3333, 0.0687], ["N", 0.8333, 0.6667, 0.0687], ["N", 0.8333, 0.1667, 0.0687], ["Ga", 0.0, 0.5, 0.1103], ["Ga", 0.1667, 0.8333, 0.1103], ["Ga", 0.0, 0.0, 0.1103], ["Ga", 0.1667, 0.3333, 0.1103], ["Ga", 0.3333, 0.6667, 0.1103], ["Ga", 0.3333, 0.1667, 0.1103], ["Ga", 0.5, 0.5, 0.1103], ["Ga", 0.6667, 0.8333, 0.1103], ["Ga", 0.5, 0.0, 0.1103], ["Ga", 0.6667, 0.3333, 0.1103], ["Ga", 0.8333, 0.6667, 0.1103], ["Ga", 0.8333, 0.1667, 0.1103], ["N", 0.1667, 0.6667, 0.1239], ["N", 0.3333, 1.0, 0.1239], ["N", 0.1667, 0.1667, 0.1239], ["N", 0.3333, 0.5, 0.1239], ["N", 0.5, 0.8333, 0.1239], ["N", 0.5, 0.3333, 0.1239], ["N", 0.6667, 0.6667, 0.1239], ["N", 0.8333, 1.0, 0.1239], ["N", 0.6667, 0.1667, 0.1239], ["N", 0.8333, 0.5, 0.1239], ["N", 0.0, 0.8333, 0.1239], ["N", 1.0, 0.3333, 0.1239], ["Ga", 0.1667, 0.6667, 0.1654], ["Ga", 0.3333, 1.0, 0.1654], ["Ga", 0.1667, 0.1667, 0.1654], ["Ga", 0.3333, 0.5, 0.1654], ["Ga", 0.5, 0.8333, 0.1654], ["Ga", 0.5, 0.3333, 0.1654], ["Ga", 0.6667, 0.6667, 0.1654], ["Ga", 0.8333, 1.0, 0.1654], ["Ga", 0.6667, 0.1667, 0.1654], ["Ga", 0.8333, 0.5, 0.1654], ["Ga", 0.0, 0.8333, 0.1654], ["Ga", 1.0, 0.3333, 0.1654], ["N", 0.0, 0.5, 0.179], ["N", 0.1667, 0.8333, 0.179], ["N", 0.0, 0.0, 0.179], ["N", 0.1667, 0.3333, 0.179], ["N", 0.3333, 0.6667, 0.179], ["N", 0.3333, 0.1667, 0.179], ["N", 0.5, 0.5, 0.179], ["N", 0.6667, 0.8333, 0.179], ["N", 0.5, 0.0, 0.179], ["N", 0.6667, 0.3333, 0.179], ["N", 0.8333, 0.6667, 0.179], ["N", 0.8333, 0.1667, 0.179], ["Ga", 0.0, 0.5, 0.2205], ["Ga", 0.1667, 0.8333, 0.2205], ["Ga", 0.0, 0.0, 0.2205], ["Ga", 0.1667, 0.3333, 0.2205], ["Ga", 0.3333, 0.6667, 0.2205], ["Ga", 0.3333, 0.1667, 0.2205], ["Ga", 0.5, 0.5, 0.2205], ["Ga", 0.6667, 0.8333, 0.2205], ["Ga", 0.5, 0.0, 0.2205], ["Ga", 0.6667, 0.3333, 0.2205], ["Ga", 0.8333, 0.6667, 0.2205], ["Ga", 0.8333, 0.1667, 0.2205], ["N", 0.1667, 0.6667, 0.2341], ["N", 0.3333, 1.0, 0.2341], ["N", 0.1667, 0.1667, 0.2341], ["N", 0.3333, 0.5, 0.2341], ["N", 0.5, 0.8333, 0.2341], ["N", 0.5, 0.3333, 0.2341], ["N", 0.6667, 0.6667, 0.2341], ["N", 0.8333, 1.0, 0.2341], ["N", 0.6667, 0.1667, 0.2341], ["N", 0.8333, 0.5, 0.2341], ["N", 0.0, 0.8333, 0.2341], ["N", 1.0, 0.3333, 0.2341], ["H", 0.3333, 1.0, 0.2558], ["H", 0.1667, 0.1667, 0.2558], ["H", 0.3333, 0.5, 0.2558], ["H", 0.5, 0.8333, 0.2558], ["H", 0.6667, 0.6667, 0.2558], ["H", 0.6667, 0.1667, 0.2558], ["H", 0.8333, 0.5, 0.2558], ["H", 0.0, 0.8333, 0.2558], ["H", 1.0, 0.3333, 0.2558], ["Y", 0.7581, 0.9235, 0.8014], ["Sc", 0.3405, 0.8337, 0.9351], ["O", 0.1258, 0.0382, 0.7391], ["O", 0.122, 0.6352, 0.6848], ["O", 0.821, 0.4941, 0.682], ["O", 0.6705, 0.301, 0.7675], ["Y", 0.0473, 0.9624, 0.8389], ["O", 0.6762, 0.8434, 0.9596], ["O", 0.7685, 0.4825, 0.8567], ["O", 0.9261, 0.4272, 0.7904], ["O", 0.0079, 0.8177, 0.6809], ["O", 0.173, 0.1803, 0.8985], ["Sc", 0.0206, 0.2109, 0.8841], ["Sc", 0.6631, 0.5059, 0.9373], ["Sc", 0.0125, 0.671, 0.9423], ["O", 0.1609, 0.6611, 0.9144], ["O", 0.5171, 0.3381, 0.9131], ["O", 0.5252, 0.4147, 0.8035], ["Sc", 0.1434, 0.2188, 0.7249], ["Sc", 0.9127, 0.5081, 0.826], ["O", 0.5417, 0.1638, 0.8537], ["Sc", 0.0209, 0.6803, 0.6529], ["O", 0.1813, 0.382, 0.8654], ["Sc", 0.6303, 0.3228, 0.8811], ["O", 0.662, 0.7522, 0.8351], ["O", 0.8773, 0.4271, 0.7335], ["Sc", 0.8401, 0.8389, 0.9375], ["Sc", 0.8481, 0.2606, 0.7629], ["Sc", 0.8335, 0.325, 0.659], ["O", 0.5016, 0.0106, 0.6349], ["Sc", 0.8387, 0.8336, 0.6632], ["O", 0.6829, 0.1158, 0.7332], ["Sc", 0.1671, 0.5034, 0.663], ["O", 0.2672, 0.0479, 0.8464], ["O", 0.0033, 0.4943, 0.9611], ["O", 0.964, 0.9389, 0.7975], ["O", 0.4726, 0.1877, 0.7319], ["O", 0.7751, 0.8755, 0.7549], ["O", 0.9522, 0.7023, 0.7468], ["Sc", 0.5195, 0.0031, 0.7057], ["O", 0.8365, 0.6668, 0.9614], ["O", 0.3948, 0.9304, 0.7418], ["O", 0.6788, 0.6803, 0.9115], ["O", 0.348, 0.0041, 0.9116], ["Sc", 0.6696, 0.5079, 0.6568], ["O", 0.1616, 0.85, 0.6332], ["O", 0.8215, 0.9769, 0.9092], ["O", 0.823, 0.6019, 0.8058], ["O", 0.5254, 0.532, 0.9605], ["O", 0.1756, 0.1807, 0.683], ["Sc", 0.3377, 0.3716, 0.8866], ["Sc", 0.3795, 0.9795, 0.8695], ["O", 0.8116, 0.1679, 0.9602], ["Sc", 0.2206, 0.605, 0.8766], ["O", 0.3202, 0.6521, 0.6362], ["O", 0.908, 0.0364, 0.8535], ["Sc", 0.4334, 0.2224, 0.8279], ["Sc", 0.9577, 0.8797, 0.7577], ["Y", 0.5094, 0.7219, 0.6628], ["O", 0.8961, 0.7803, 0.8615], ["O", 0.3485, 0.5063, 0.6833], ["Sc", 0.7631, 0.8445, 0.8736], ["Sc", 0.54, 0.0876, 0.7686], ["O", 0.5084, 0.3625, 0.6829], ["Sc", 0.5046, 0.1737, 0.9386], ["O", 0.8389, 0.6689, 0.6348], ["Sc", 0.8132, 0.5148, 0.7674], ["O", 0.1694, 0.3353, 0.6359], ["Sc", 0.6723, 0.3236, 0.7176], ["Sc", 0.4977, 0.1588, 0.6546], ["O", 0.0521, 0.6027, 0.8569], ["Sc", 0.1689, 0.9966, 0.6612], ["Sc", 0.9936, 0.1646, 0.6597], ["O", 0.4881, 0.3872, 0.8586], ["O", 0.179, 0.8335, 0.9611], ["Sc", 0.9332, 0.6468, 0.8828], ["O", 0.9997, 0.4975, 0.6348], ["O", 0.6696, 0.1902, 0.912], ["O", 0.5089, 0.8427, 0.9162], ["O", 0.6894, 0.8285, 0.6353], ["O", 0.3301, 0.169, 0.6356], ["O", 0.6598, 0.6572, 0.6826], ["Sc", 0.3354, 0.3419, 0.6578], ["O", 0.9994, 0.8112, 0.9152], ["O", 0.6385, 0.481, 0.7384], ["Sc", 0.652, 0.5571, 0.8314], ["O", 0.3367, 0.6664, 0.9596], ["O", 0.8347, 0.506, 0.9148], ["O", 0.3406, 0.1558, 0.961], ["O", 0.3447, 0.7923, 0.8633], ["O", 0.9993, 0.3397, 0.9115], ["O", 0.3411, 0.3565, 0.7386], ["Sc", 0.5051, 0.6722, 0.934], ["Sc", 0.1691, 0.4759, 0.9381], ["O", 0.7072, 0.0803, 0.7888], ["O", 0.667, 0.3364, 0.6343], ["O", 0.0042, 0.9998, 0.6368], ["O", 0.8495, 0.1815, 0.6347], ["O", 0.3415, 0.0171, 0.6857], ["O", 0.3384, 0.533, 0.9084], ["O", 0.5837, 0.8746, 0.6987], ["O", 0.8788, 0.0023, 0.6877], ["O", 0.9997, 0.9847, 0.961], ["O", 0.9588, 0.1817, 0.742], ["Sc", 0.9713, 0.6058, 0.7116], ["O", 0.6509, 0.1958, 0.6833], ["Sc", 0.6797, 0.0085, 0.9334], ["Sc", 0.8423, 0.3324, 0.9353], ["Sc", 0.5005, 0.4947, 0.711], ["O", 0.407, 0.1396, 0.7887], ["O", 0.6697, 0.3421, 0.9607], ["Y", 0.1707, 0.0338, 0.9314], ["Sc", 0.4788, 0.324, 0.7648], ["Sc", 0.2912, 0.0201, 0.727], ["O", 0.501, 0.4959, 0.634], ["Sc", 0.7785, 0.9996, 0.7229], ["O", 0.5035, 0.0029, 0.9596], ["O", 0.9974, 0.3282, 0.6799], ["O", 0.177, 0.3415, 0.9614]]}, "structure_after_r2scan": {"lattice_angstrom": [[9.567, 5.524, 0.0], [-9.567, 5.524, 0.0], [0.0, 0.0, 47.109]], "sites_fractional": [["Ga", 0.0003, 0.4978, 0.595], ["Ga", 0.169, 0.8366, 0.5945], ["Ga", 0.9993, 0.9982, 0.5967], ["Ga", 0.1664, 0.3338, 0.596], ["Ga", 0.3312, 0.6653, 0.5972], ["Ga", 0.3323, 0.1656, 0.5951], ["Ga", 0.4993, 0.5, 0.5949], ["Ga", 0.6699, 0.8335, 0.5968], ["Ga", 0.501, 0.9985, 0.5965], ["Ga", 0.6667, 0.3323, 0.5946], ["Ga", 0.8331, 0.6674, 0.5949], ["Ga", 0.8329, 0.1657, 0.5959], ["N", 0.1666, 0.6671, 0.5823], ["N", 0.3354, 0.0015, 0.5817], ["N", 0.1653, 0.1657, 0.5827], ["N", 0.3321, 0.4997, 0.5822], ["N", 0.5006, 0.831, 0.5832], ["N", 0.4992, 0.3322, 0.5818], ["N", 0.6667, 0.6661, 0.5818], ["N", 0.8346, 0.0, 0.5825], ["N", 0.6675, 0.166, 0.5819], ["N", 0.834, 0.5002, 0.582], ["N", 0.9994, 0.834, 0.5818], ["N", 0.0007, 0.3327, 0.5819], ["Ga", 0.1671, 0.6667, 0.5407], ["Ga", 0.3342, 0.0005, 0.5405], ["Ga", 0.1662, 0.1665, 0.5409], ["Ga", 0.333, 0.5002, 0.5408], ["Ga", 0.5001, 0.8329, 0.5414], ["Ga", 0.4998, 0.3332, 0.5404], ["Ga", 0.6667, 0.6669, 0.5405], ["Ga", 0.8335, 0.9999, 0.541], ["Ga", 0.6667, 0.1662, 0.5406], ["Ga", 0.8336, 0.5002, 0.5405], ["Ga", 0.9998, 0.8338, 0.5405], ["Ga", 0.0002, 0.3331, 0.5406], ["N", 0.0, 0.5, 0.5269], ["N", 0.1667, 0.8333, 0.5269], ["N", 0.0, 0.0, 0.5269], ["N", 0.1667, 0.3333, 0.5269], ["N", 0.3333, 0.6667, 0.5269], ["N", 0.3333, 0.1667, 0.5269], ["N", 0.5, 0.5, 0.5269], ["N", 0.6667, 0.8333, 0.5269], ["N", 0.5, 0.0, 0.5269], ["N", 0.6667, 0.3333, 0.5269], ["N", 0.8333, 0.6667, 0.5269], ["N", 0.8333, 0.1667, 0.5269], ["Ga", 0.0, 0.5, 0.4853], ["Ga", 0.1667, 0.8333, 0.4853], ["Ga", 0.0, 0.0, 0.4853], ["Ga", 0.1667, 0.3333, 0.4853], ["Ga", 0.3333, 0.6667, 0.4853], ["Ga", 0.3333, 0.1667, 0.4853], ["Ga", 0.5, 0.5, 0.4853], ["Ga", 0.6667, 0.8333, 0.4853], ["Ga", 0.5, 0.0, 0.4853], ["Ga", 0.6667, 0.3333, 0.4853], ["Ga", 0.8333, 0.6667, 0.4853], ["Ga", 0.8333, 0.1667, 0.4853], ["N", 0.1667, 0.6667, 0.4717], ["N", 0.3333, 1.0, 0.4717], ["N", 0.1667, 0.1667, 0.4717], ["N", 0.3333, 0.5, 0.4717], ["N", 0.5, 0.8333, 0.4717], ["N", 0.5, 0.3333, 0.4717], ["N", 0.6667, 0.6667, 0.4717], ["N", 0.8333, 1.0, 0.4717], ["N", 0.6667, 0.1667, 0.4717], ["N", 0.8333, 0.5, 0.4717], ["N", 0.0, 0.8333, 0.4717], ["N", 1.0, 0.3333, 0.4717], ["Ga", 0.1667, 0.6667, 0.4302], ["Ga", 0.3333, 1.0, 0.4302], ["Ga", 0.1667, 0.1667, 0.4302], ["Ga", 0.3333, 0.5, 0.4302], ["Ga", 0.5, 0.8333, 0.4302], ["Ga", 0.5, 0.3333, 0.4302], ["Ga", 0.6667, 0.6667, 0.4302], ["Ga", 0.8333, 1.0, 0.4302], ["Ga", 0.6667, 0.1667, 0.4302], ["Ga", 0.8333, 0.5, 0.4302], ["Ga", 0.0, 0.8333, 0.4302], ["Ga", 1.0, 0.3333, 0.4302], ["N", 0.0, 0.5, 0.4166], ["N", 0.1667, 0.8333, 0.4166], ["N", 0.0, 0.0, 0.4166], ["N", 0.1667, 0.3333, 0.4166], ["N", 0.3333, 0.6667, 0.4166], ["N", 0.3333, 0.1667, 0.4166], ["N", 0.5, 0.5, 0.4166], ["N", 0.6667, 0.8333, 0.4166], ["N", 0.5, 0.0, 0.4166], ["N", 0.6667, 0.3333, 0.4166], ["N", 0.8333, 0.6667, 0.4166], ["N", 0.8333, 0.1667, 0.4166], ["Ga", 0.0, 0.5, 0.3751], ["Ga", 0.1667, 0.8333, 0.3751], ["Ga", 0.0, 0.0, 0.3751], ["Ga", 0.1667, 0.3333, 0.3751], ["Ga", 0.3333, 0.6667, 0.3751], ["Ga", 0.3333, 0.1667, 0.3751], ["Ga", 0.5, 0.5, 0.3751], ["Ga", 0.6667, 0.8333, 0.3751], ["Ga", 0.5, 0.0, 0.3751], ["Ga", 0.6667, 0.3333, 0.3751], ["Ga", 0.8333, 0.6667, 0.3751], ["Ga", 0.8333, 0.1667, 0.3751], ["N", 0.1667, 0.6667, 0.3615], ["N", 0.3333, 1.0, 0.3615], ["N", 0.1667, 0.1667, 0.3615], ["N", 0.3333, 0.5, 0.3615], ["N", 0.5, 0.8333, 0.3615], ["N", 0.5, 0.3333, 0.3615], ["N", 0.6667, 0.6667, 0.3615], ["N", 0.8333, 1.0, 0.3615], ["N", 0.6667, 0.1667, 0.3615], ["N", 0.8333, 0.5, 0.3615], ["N", 0.0, 0.8333, 0.3615], ["N", 1.0, 0.3333, 0.3615], ["H", 0.3333, 1.0, 0.3398], ["H", 0.1667, 0.1667, 0.3398], ["H", 0.3333, 0.5, 0.3398], ["H", 0.5, 0.8333, 0.3398], ["H", 0.6667, 0.6667, 0.3398], ["H", 0.6667, 0.1667, 0.3398], ["H", 0.8333, 0.5, 0.3398], ["H", 0.0, 0.8333, 0.3398], ["H", 1.0, 0.3333, 0.3398], ["Ga", 0.9997, 0.4971, 0.0012], ["Ga", 0.1692, 0.8357, 0.0006], ["Ga", 0.0002, 0.0005, 0.9996], ["Ga", 0.167, 0.332, 0.9995], ["Ga", 0.3334, 0.6656, 0.9994], ["Ga", 0.3324, 0.167, 0.9998], ["Ga", 0.4993, 0.5031, 0.9993], ["Ga", 0.6673, 0.8351, 0.9993], ["Ga", 0.5004, 0.001, 0.9996], ["Ga", 0.6659, 0.3345, 0.0005], ["Ga", 0.8324, 0.6677, 0.0011], ["Ga", 0.8319, 0.1672, 0.999], ["N", 0.1672, 0.6664, 0.0133], ["N", 0.3349, 0.001, 0.0137], ["N", 0.1663, 0.1656, 0.0135], ["N", 0.3336, 0.5009, 0.0136], ["N", 0.5, 0.8338, 0.0128], ["N", 0.4991, 0.3357, 0.0131], ["N", 0.667, 0.6694, 0.0137], ["N", 0.8334, 0.0015, 0.0129], ["N", 0.6653, 0.1675, 0.0135], ["N", 0.8335, 0.5005, 0.0137], ["N", 0.0011, 0.8337, 0.0137], ["N", 0.9987, 0.3309, 0.0137], ["Ga", 0.1671, 0.6668, 0.055], ["Ga", 0.3339, 0.0004, 0.055], ["Ga", 0.1666, 0.1666, 0.0548], ["Ga", 0.3334, 0.5001, 0.0548], ["Ga", 0.5001, 0.8334, 0.0546], ["Ga", 0.4996, 0.3338, 0.0547], ["Ga", 0.6664, 0.6671, 0.055], ["Ga", 0.8334, 0.0004, 0.0546], ["Ga", 0.6665, 0.1666, 0.0549], ["Ga", 0.8333, 0.5, 0.0552], ["Ga", 0.0003, 0.8337, 0.0551], ["Ga", 0.9998, 0.3324, 0.0549], ["N", 0.0, 0.5, 0.0687], ["N", 0.1667, 0.8333, 0.0687], ["N", 0.0, 0.0, 0.0687], ["N", 0.1667, 0.3333, 0.0687], ["N", 0.3333, 0.6667, 0.0687], ["N", 0.3333, 0.1667, 0.0687], ["N", 0.5, 0.5, 0.0687], ["N", 0.6667, 0.8333, 0.0687], ["N", 0.5, 0.0, 0.0687], ["N", 0.6667, 0.3333, 0.0687], ["N", 0.8333, 0.6667, 0.0687], ["N", 0.8333, 0.1667, 0.0687], ["Ga", 0.0, 0.5, 0.1103], ["Ga", 0.1667, 0.8333, 0.1103], ["Ga", 0.0, 0.0, 0.1103], ["Ga", 0.1667, 0.3333, 0.1103], ["Ga", 0.3333, 0.6667, 0.1103], ["Ga", 0.3333, 0.1667, 0.1103], ["Ga", 0.5, 0.5, 0.1103], ["Ga", 0.6667, 0.8333, 0.1103], ["Ga", 0.5, 0.0, 0.1103], ["Ga", 0.6667, 0.3333, 0.1103], ["Ga", 0.8333, 0.6667, 0.1103], ["Ga", 0.8333, 0.1667, 0.1103], ["N", 0.1667, 0.6667, 0.1239], ["N", 0.3333, 1.0, 0.1239], ["N", 0.1667, 0.1667, 0.1239], ["N", 0.3333, 0.5, 0.1239], ["N", 0.5, 0.8333, 0.1239], ["N", 0.5, 0.3333, 0.1239], ["N", 0.6667, 0.6667, 0.1239], ["N", 0.8333, 1.0, 0.1239], ["N", 0.6667, 0.1667, 0.1239], ["N", 0.8333, 0.5, 0.1239], ["N", 0.0, 0.8333, 0.1239], ["N", 1.0, 0.3333, 0.1239], ["Ga", 0.1667, 0.6667, 0.1654], ["Ga", 0.3333, 1.0, 0.1654], ["Ga", 0.1667, 0.1667, 0.1654], ["Ga", 0.3333, 0.5, 0.1654], ["Ga", 0.5, 0.8333, 0.1654], ["Ga", 0.5, 0.3333, 0.1654], ["Ga", 0.6667, 0.6667, 0.1654], ["Ga", 0.8333, 1.0, 0.1654], ["Ga", 0.6667, 0.1667, 0.1654], ["Ga", 0.8333, 0.5, 0.1654], ["Ga", 0.0, 0.8333, 0.1654], ["Ga", 1.0, 0.3333, 0.1654], ["N", 0.0, 0.5, 0.179], ["N", 0.1667, 0.8333, 0.179], ["N", 0.0, 0.0, 0.179], ["N", 0.1667, 0.3333, 0.179], ["N", 0.3333, 0.6667, 0.179], ["N", 0.3333, 0.1667, 0.179], ["N", 0.5, 0.5, 0.179], ["N", 0.6667, 0.8333, 0.179], ["N", 0.5, 0.0, 0.179], ["N", 0.6667, 0.3333, 0.179], ["N", 0.8333, 0.6667, 0.179], ["N", 0.8333, 0.1667, 0.179], ["Ga", 0.0, 0.5, 0.2205], ["Ga", 0.1667, 0.8333, 0.2205], ["Ga", 0.0, 0.0, 0.2205], ["Ga", 0.1667, 0.3333, 0.2205], ["Ga", 0.3333, 0.6667, 0.2205], ["Ga", 0.3333, 0.1667, 0.2205], ["Ga", 0.5, 0.5, 0.2205], ["Ga", 0.6667, 0.8333, 0.2205], ["Ga", 0.5, 0.0, 0.2205], ["Ga", 0.6667, 0.3333, 0.2205], ["Ga", 0.8333, 0.6667, 0.2205], ["Ga", 0.8333, 0.1667, 0.2205], ["N", 0.1667, 0.6667, 0.2341], ["N", 0.3333, 1.0, 0.2341], ["N", 0.1667, 0.1667, 0.2341], ["N", 0.3333, 0.5, 0.2341], ["N", 0.5, 0.8333, 0.2341], ["N", 0.5, 0.3333, 0.2341], ["N", 0.6667, 0.6667, 0.2341], ["N", 0.8333, 1.0, 0.2341], ["N", 0.6667, 0.1667, 0.2341], ["N", 0.8333, 0.5, 0.2341], ["N", 0.0, 0.8333, 0.2341], ["N", 1.0, 0.3333, 0.2341], ["H", 0.3333, 1.0, 0.2558], ["H", 0.1667, 0.1667, 0.2558], ["H", 0.3333, 0.5, 0.2558], ["H", 0.5, 0.8333, 0.2558], ["H", 0.6667, 0.6667, 0.2558], ["H", 0.6667, 0.1667, 0.2558], ["H", 0.8333, 0.5, 0.2558], ["H", 0.0, 0.8333, 0.2558], ["H", 1.0, 0.3333, 0.2558], ["Y", 0.7626, 0.9324, 0.8039], ["Sc", 0.3354, 0.8316, 0.9349], ["O", 0.1221, 0.0344, 0.7397], ["O", 0.1178, 0.6308, 0.6853], ["O", 0.8202, 0.4934, 0.6818], ["O", 0.6636, 0.2971, 0.7669], ["Y", 0.0474, 0.9791, 0.8422], ["O", 0.6717, 0.8423, 0.9592], ["O", 0.7557, 0.4874, 0.8566], ["O", 0.915, 0.4262, 0.7914], ["O", 0.0058, 0.8142, 0.6812], ["O", 0.1544, 0.1637, 0.8959], ["Sc", 0.0002, 0.2015, 0.885], ["Sc", 0.6564, 0.5037, 0.9373], ["Sc", 0.0073, 0.669, 0.942], ["O", 0.1568, 0.6583, 0.915], ["O", 0.51, 0.3352, 0.9133], ["O", 0.5148, 0.4079, 0.803], ["Sc", 0.1367, 0.2123, 0.7248], ["Sc", 0.9029, 0.5133, 0.826], ["O", 0.54, 0.1632, 0.8539], ["Sc", 0.0166, 0.6757, 0.6532], ["O", 0.1641, 0.3724, 0.8655], ["Sc", 0.6222, 0.3233, 0.8811], ["O", 0.6532, 0.7501, 0.8354], ["O", 0.871, 0.4264, 0.7338], ["Sc", 0.8353, 0.8386, 0.9371], ["Sc", 0.843, 0.2613, 0.7632], ["Sc", 0.8318, 0.3221, 0.6593], ["O", 0.5004, 0.0092, 0.6348], ["Sc", 0.8359, 0.8313, 0.6639], ["O", 0.6788, 0.1135, 0.7332], ["Sc", 0.1656, 0.5012, 0.6633], ["O", 0.2656, 0.0453, 0.847], ["O", 0.9973, 0.4931, 0.9612], ["O", 0.9689, 0.945, 0.8003], ["O", 0.4679, 0.1834, 0.7315], ["O", 0.7809, 0.8805, 0.7569], ["O", 0.9474, 0.7005, 0.7475], ["Sc", 0.5174, 0.9999, 0.7055], ["O", 0.8311, 0.6656, 0.9612], ["O", 0.3896, 0.9264, 0.7411], ["O", 0.6741, 0.6802, 0.911], ["O", 0.343, 0.0019, 0.9115], ["Sc", 0.6673, 0.5053, 0.657], ["O", 0.1578, 0.8455, 0.6333], ["O", 0.8191, 0.9809, 0.9088], ["O", 0.8098, 0.6017, 0.8054], ["O", 0.5203, 0.5317, 0.9605], ["O", 0.1733, 0.1762, 0.6829], ["Sc", 0.3197, 0.3622, 0.8855], ["Sc", 0.3774, 0.978, 0.8696], ["O", 0.8063, 0.167, 0.9603], ["Sc", 0.2069, 0.6002, 0.8768], ["O", 0.319, 0.6492, 0.6362], ["O", 0.8858, 0.0356, 0.8522], ["Sc", 0.4289, 0.2168, 0.8277], ["Sc", 0.9589, 0.8794, 0.7605], ["Y", 0.5075, 0.7196, 0.663], ["O", 0.8934, 0.7917, 0.8623], ["O", 0.3455, 0.5029, 0.6833], ["Sc", 0.7502, 0.8428, 0.8734], ["Sc", 0.5358, 0.0825, 0.7683], ["O", 0.5063, 0.3593, 0.683], ["Sc", 0.4978, 0.1712, 0.9385], ["O", 0.8361, 0.6662, 0.6349], ["Sc", 0.8031, 0.5128, 0.7673], ["O", 0.1673, 0.3318, 0.6359], ["Sc", 0.6667, 0.3205, 0.7174], ["Sc", 0.4957, 0.1563, 0.6547], ["O", 0.0379, 0.6003, 0.858], ["Sc", 0.1666, 0.9925, 0.661], ["Sc", 0.9912, 0.161, 0.6598], ["O", 0.474, 0.3795, 0.8583], ["O", 0.1737, 0.8316, 0.9608], ["Sc", 0.9181, 0.6474, 0.8827], ["O", 0.9983, 0.4948, 0.6349], ["O", 0.6633, 0.1875, 0.9122], ["O", 0.5045, 0.8411, 0.9157], ["O", 0.6872, 0.8259, 0.6356], ["O", 0.3283, 0.1666, 0.6355], ["O", 0.6566, 0.6539, 0.6828], ["Sc", 0.3324, 0.3381, 0.6579], ["O", 0.9932, 0.8089, 0.9153], ["O", 0.6311, 0.4769, 0.7385], ["Sc", 0.6362, 0.5527, 0.8307], ["O", 0.3334, 0.6654, 0.9594], ["O", 0.8267, 0.5038, 0.9147], ["O", 0.3337, 0.1521, 0.9609], ["O", 0.3326, 0.7869, 0.8637], ["O", 0.9917, 0.3383, 0.9119], ["O", 0.3348, 0.3501, 0.7381], ["Sc", 0.4977, 0.6686, 0.9333], ["Sc", 0.1625, 0.4746, 0.938], ["O", 0.7048, 0.0809, 0.7886], ["O", 0.6654, 0.3344, 0.6344], ["O", 0.001, 0.9965, 0.6369], ["O", 0.8478, 0.1793, 0.6347], ["O", 0.3395, 0.0147, 0.6853], ["O", 0.3292, 0.5274, 0.908], ["O", 0.583, 0.8718, 0.699], ["O", 0.8784, 0.0003, 0.6886], ["O", 0.995, 0.9825, 0.9607], ["O", 0.9552, 0.182, 0.7422], ["Sc", 0.9679, 0.6058, 0.712], ["O", 0.6486, 0.1938, 0.6834], ["Sc", 0.6741, 0.0079, 0.9334], ["Sc", 0.8347, 0.3309, 0.9356], ["Sc", 0.4949, 0.4909, 0.7111], ["O", 0.4034, 0.1337, 0.7887], ["O", 0.6636, 0.3404, 0.9607], ["Y", 0.1646, 0.0291, 0.9309], ["Sc", 0.4703, 0.3166, 0.7645], ["Sc", 0.2865, 0.0162, 0.7264], ["O", 0.4987, 0.4932, 0.6341], ["Sc", 0.778, 0.9986, 0.7241], ["O", 0.4986, 0.0005, 0.9595], ["O", 0.996, 0.3247, 0.68], ["O", 0.1707, 0.3409, 0.9615]]}, "definitions": "The barrier for holes is the channel's valence edge less the insulator's, and that for electrons is the insulator's conduction edge less the channel's. By our own rule, the glass's valence edge passes over one filled level for every 20 anions, which in oxides usually puts it 0.2 to 0.7 eV under the highest, and with nitrogen can put it further. Its conduction edge passes over up to as many empty levels that are spread over fewer than ten atoms.", "run_times": ["r²SCAN and HSE06 on the channel's crystal (4 atoms): 11 s on 16 vCPUs (Intel Xeon).", "melt, quench and vibrations of the glass with PET-MAD, 6 runs (105 atoms): 2,386 to 2,603 s each on 4 vCPUs (AMD EPYC).", "r²SCAN relaxation of the glass in the DFT code, 6 runs (105 atoms): 114 to 541 s each on 16 vCPUs (AMD EPYC, Intel Xeon).", "levels of the glass in the DFT code, once with HSE06 and twice with dielectric-dependent PBE0, 6 runs (105 atoms): 215 to 831 s each on 16 vCPUs (AMD EPYC, Intel Xeon).", "melt and quench of the insulator on the channel with PET-MAD, 10 runs (287 atoms): 735 to 1,824 s each on 16 vCPUs (AMD EPYC, Intel Xeon).", "r²SCAN relaxation of the stack in the DFT code, 10 runs (377 atoms): 282 to 968 s each on 16 vCPUs (AMD EPYC, Intel Xeon)."]}